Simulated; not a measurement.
{"formula": "Ba3PdP4", "space_group": "Immm", "property": "plasma frequency and Fermi velocity", "method": {"name": "r²SCAN+rVV10", "program": "The DFT code and BoltzTraP2 26.3.1", "known_error": "In our tests on 28 metals, its plasma frequencies missed the measured ones by 13% in the median and were mostly too high, most of all in the magnets Fe and FeSn, at 1.7 and 2.6 times the measured."}, "notes": ["BoltzTraP2 interpolated the bands from 2959 irreducible k-points. The sums over the Fermi surface are at 300 K, without spin–orbit coupling. The plasma frequency is Drude's, unscreened. All electrons are taken to have one mean free path λ, which isn't calculated. Correlations that make electrons heavier are left out."], "caution": "Some of these results are doubtful; see the notes after them.", "structure": {"cell": {"a": 5.023, "b": 5.484, "c": 15.839}, "sites": [["Ba", "2a", 0, 0, 0], ["Ba", "4j", 0.5, 0, 0.3097], ["Pd", "2c", 0.5, 0.5, 0], ["P", "8l", 0, 0.2961, 0.3859]], "relaxed_in": "r²SCAN+rVV10", "starting_structure": "a calculated one from the Alexandria database"}, "values": {"plasma_frequency_eV": 1.31, "rms_fermi_velocity_1e5_m_per_s": 2.79, "resistivity_times_mean_free_path_1e-16_ohm_m2": 85.9, "lowest_plasma_frequency_eV": 0.55, "highest_plasma_frequency_eV": 1.92, "resistivity_times_mean_free_path_along_best_axis_1e-16_ohm_m2": 44.3, "resistivity_times_mean_free_path_along_worst_axis_1e-16_ohm_m2": 385}, "ground_state": {"method": "r²SCAN+rVV10", "program": "dft", "energy_above_hull_meV_per_atom": 72, "magnetic_order": "none"}, "notes_on_the_results": {"notes": ["The plasma frequency is 1.92 eV along b, 1.06 along a and 0.55 along c, with a root mean square of 1.31. On their own k-mesh, these sums have 0.23 states per eV and atom at the Fermi level.", "The resistivity times λ is 44.3 × 10⁻¹⁶ Ω m² along b, 103 along a and 385 along c, with a harmonic mean of 85.9.", "In this method it has few carriers, whose number rests on a slight overlap of the bands, so these figures are only rough."]}, "run_times": {"this_property": ["r²SCAN+rVV10 single point with band energies, 10 runs (8 atoms, 240 k-points): from 9 s (bands at 166 k-points) to 23 s (bands at 1,480 k-points) on 16 vCPUs (AMD EPYC), summing to 2.4 min.", "BoltzTraP2, band interpolation and Boltzmann transport, 5 runs (8 atoms, 2 bands): from 3 s (73 irreducible k-points) to 56 s (2,959 irreducible k-points) on 4 vCPUs (AMD EPYC), summing to 72 s.", "Together these used 43 vCPU-minutes."]}}